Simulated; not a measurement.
{"formula": "Ce2O2Te", "space_group": "I4/mmm", "property": "relaxed structure and formation energy", "method": {"name": "r²SCAN", "program": "dft", "known_error": "On oxides and halides in our tests, it missed measured formation enthalpies by 0.07 eV per atom and volumes by 1% on average."}, "notes": ["A learned potential took the relaxation's first steps, and DFT finished it. No distortion of lower symmetry was looked for, except any that an order of spins or orbitals brings, so the crystal may be unstable against one.", "The values with spin–orbit coupling rest on a further run, with no atom moved and the spins started along c. All the others leave it out.", "The hull is built from a list of measured and predicted phases of these elements, in the same method. Most of those were relaxed by a learned potential and then loosely by DFT, which in a few left the potential's cell as it was.", "The formation energy is relative to fcc Ce, O₂ molecules and trigonal Te.", "r²SCAN leaves the 4f electron of trivalent Ce at the Fermi level, which can make an insulator a metal. A partly filled 4f shell has several states in r²SCAN, and a calculation can end in one that is up to 0.1 eV per atom above the lowest.", "Beside the open 4f shell of trivalent Ce, Eu or Yb, the gap in r²SCAN usually opens at the 4f levels, and was 4 to 8 times too narrow in our tests on five oxides.", "r²SCAN can choose the wrong magnetic order, or give one to a crystal that really has none.", "The moment on Ce is the spin alone, without the orbital moment, which opposes the spin and is usually larger."], "caution": "Some of these results are doubtful; see the notes after them.", "structure": {"cell": {"a": 4.079, "c": 12.968}, "sites": [["Ce", "4e", 0, 0, 0.3414], ["O", "4d", 0, 0.5, 0.25], ["Te", "2a", 0, 0, 0]], "relaxed_in": "r²SCAN", "before_relaxation": {"source": "a measured one from the Crystallography Open Database", "space_group": "I4/mmm", "cell": {"a": 4.082, "c": 12.947}, "sites": [["Ce", "4e", 0, 0, 0.3414], ["O", "4d", 0, 0.5, 0.25], ["Te", "2a", 0, 0, 0]]}}, "values": {"formation_energy_eV_per_atom": -3.215, "energy_above_hull_meV_per_atom": 0, "cohesive_energy_eV_per_atom": 6.39, "band_gap_eV": 0.28, "gap_is_direct": false, "least_direct_gap_eV": 0.42, "density_g_per_cm3": 6.77, "volume_Å3_per_atom": 21.58, "magnetic_order": "ferromagnetic", "kind_of_order_is_decided_in_this_method": false, "net_moment_μB_per_formula_unit": 2.0, "formation_energy_with_spin_orbit_eV_per_atom": -3.209, "band_gap_with_spin_orbit_eV": 0.25, "dimensions_of_bonding": 3, "is_polar": false, "nearest_neighbours_Å": {"Ce–O": 2.36, "Ce–Te": 3.54}, "neighbours": {"Ce": "4 O at 2.36 Å and 4 Te at 3.54 Å [CeO₄Te₄ square antiprism]", "O": "4 Ce at 2.36 Å", "Te": "8 Ce at 3.54 Å"}, "shortest_distances_of_other_pairs_Å": {"Ce–Ce": 3.73}, "lowest_mixture_of_other_formulas": [{"formula": "Ce3O4Te", "space_group": "P4/mmm", "share_of_atoms": 0.8, "formation_energy_eV_per_atom": -3.434, "structure_is_from": "Alexandria"}, {"formula": "CeTe", "space_group": "Fm-3m", "share_of_atoms": 0.2, "formation_energy_eV_per_atom": -1.717, "structure_is_from": "the Materials Project"}], "energy_above_that_mixture_meV_per_atom": -124}, "measured": ["Measured at an unlisted temperature: a = 4.082 Å and c = 12.947 Å (Weber and Schleid, Zeitschrift für anorganische und allgemeine Chemie 625, 1833, 1999; COD 1522146). The relaxed volume is the same. In the measured cell, the relaxed fractional coordinates put every atom within 0.01 Å of its measured place.", "The measured optical gap is about 2.1 eV, at an unstated temperature, from a diffuse-reflectance Tauc plot, on a powder, taken here to be of the form with space group I4/mmm (Orr et al., Inorganic Chemistry, 2022).", "Measured: volume 21.57 Å³/atom (diffraction).", "Measured: volume 21.38 Å³/atom (diffraction)."], "notes_on_the_results": {"notes": ["Opposed spins lay about as low or lower in the rougher runs, and that order may not have been relaxed in the structure by which parallel spins then gained, so the kind of order isn't decided.", "Through its 4 O and 4 Te, Ce shares faces with 5 Ce, edges with 8 Ce, and corners with 8 Ce.", "Learned potentials relaxed some other structures of this formula and put them higher, and DFT didn't calculate them. The nearest are in space groups P-3m1 and P6_3/mmc, and are estimated to lie about 100 and 105 meV per atom higher.", "The relaxed crystal is itself among the listed phases, one from the Materials Project, and the Materials Project or the COD lists a sample in its space group.", "A distortion to a lower symmetry strains the crystal by up to 0.6% and shifts atoms by up to 0.03 Å, which is averaged out in the structure that is given. Before that averaging, Ce has 4 O (1 at 2.33, 2 at 2.36 and 1 at 2.38 Å).", "The band gap is indirect, from Γ to the zone-boundary point k = (0, 0, 1). Both edges of the gap belong to the majority spin. The least direct gap within one spin lies at Γ. Here k is in the reciprocal axes of the conventional cell.", "Spin–orbit coupling changes the gap by at most a third, and on average narrows the direct gaps by under a third of the least one, so the bands are taken not to be inverted by it."]}, "run_times": {"relaxation_and_ground_state": ["r²SCAN single point, 12 runs: from 6 s (5 atoms, 400 k-points, light settings) to 62 s (5 atoms, 405 k-points, spin-polarised) on 4 vCPUs (AMD EPYC), summing to 5.0 min.", "r²SCAN single point, 8 runs (10 atoms, spin-polarised): from 38 s (200 k-points) to 2.1 min (288 k-points, light settings) on 16 vCPUs (AMD EPYC), summing to 8.9 min.", "r²SCAN relaxation (5 atoms, 400 k-points, spin-polarised, 7 steps): 83 s on 4 vCPUs (AMD EPYC).", "r²SCAN relaxation (10 atoms, 108 k-points, spin-polarised, 9 steps): 2.3 min on 16 vCPUs (AMD EPYC).", "r²SCAN single point with band energies (5 atoms, 405 k-points, bands at 340 k-points, spin-polarised): 41 s on 16 vCPUs (AMD EPYC).", "r²SCAN single point with band energies, 3 runs (5 atoms, spin-polarised): from 31 s (96 k-points, bands at 17 k-points) to 1.8 min (405 k-points, bands at 11 k-points) on 4 vCPUs (AMD EPYC), summing to 3.4 min.", "r²SCAN+SOC single point with band energies (5 atoms, 96 k-points, bands at 17 k-points): 2.1 min on 4 vCPUs (AMD EPYC).", "r²SCAN+SOC single point with band energies (5 atoms, 96 k-points, with a search for the band edges over many further k-points): 82 s on 16 vCPUs (AMD EPYC).", "Together these used 4.3 vCPU-hours."]}}